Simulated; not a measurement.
{"formula": "Na3GaS3", "space_group": "P2_1/c", "property": "large polarons", "method": {"name": "r²SCAN, by Fröhlich's model and Feynman's solution of it, from the band masses, the Born charges and the vibrations at Γ", "program": "dft", "known_error": "In our tests on six simple semiconductors and halides, the electrons' coupling lay within 20% of the value that follows from measurements in five (listed by Devreese, arXiv:cond-mat/0004497) and was half of it in CuCl (whose measured phonon we took from memory), and holes, edges of d or f bands and compounds of Pb, Bi or Po weren't tested."}, "notes": ["Masses are in electron masses, at the polar phonons' energy from each band edge, and α is the Fröhlich coupling. The model leaves out short-range forces, which can trap a carrier whatever its α.", "Here k is in the reciprocal vectors of the cell that is given.", "The remaining notes are on the crystal's structure and ground state.", "The gap in r²SCAN is typically 20 to 30% too narrow, by our tests."], "structure": {"cell": {"a": 7.17, "b": 6.903, "c": 14.47, "beta": 118.94}, "sites": [["Na", "4e", 0.0672, 0.0365, 0.29], ["Na", "4e", 0.2722, 0.5044, 0.6104], ["Na", "4e", 0.3076, 0.0043, 0.6012], ["Ga", "4e", 0.332, 0.6416, 0.4168], ["S", "4e", 0.0491, 0.7447, 0.9258], ["S", "4e", 0.3431, 0.7417, 0.2725], ["S", "4e", 0.3538, 0.1969, 0.9302]], "relaxed_in": "r²SCAN", "starting_structure": "a calculated one from the Materials Project"}, "values": {"electron_frohlich_coupling": 2.07, "electron_polaron_binding_meV": 63, "electron_polaron_mass_m_e": 0.46, "hole_frohlich_coupling": 5.31, "hole_polaron_binding_meV": 171, "hole_polaron_mass_m_e": null, "mean_longitudinal_polar_phonon_meV": 29}, "ground_state": {"method": "r²SCAN", "program": "dft", "energy_above_hull_meV_per_atom": 0, "magnetic_order": "none"}, "notes_on_the_results": {"notes": ["ε∞ is 3.66 and ε₀ is 9.65, and 1/ε∞ − 1/ε₀, as a mean over directions, is 0.168. The longitudinal polar modes that screen most lie between 13 and 50 meV. One mean stands for them only roughly.", "Electrons, at Γ: the conductivity mass is 0.31, and α uses ⟨√m⟩² = 0.31. Summed over the polar modes, α is 2.07, and with a mean phonon of 29 meV the length √(ħ/2mω) is 20.5 Å. The polaron is bound by 62.7 meV, and its mass is 0.46.", "Holes, at a point near k = (0.38, 0.03, −0.3): the conductivity mass is 1.9, and α uses ⟨√m⟩² = 2.1. Summed over the polar modes, α is 5.31, and with a mean phonon of 30 meV the length √(ħ/2mω) is 7.8 Å. The polaron is bound by 171 meV, and its mass is 15. With the band's anisotropy, the coupling is taken to add to the polaron's mass as α = 6.17 would in a round band. By direction and band, the masses run from about 1.1 to 4.4 or more, so one mass stands for them only roughly. The polaron's mass counts as no value, since at so strong a coupling it rises steeply with any error in α, and the carrier may trap itself. Another valley at a point near k = (0, 0.48, 0), 0.08 eV further from the gap, is left out."]}, "run_times": {"this_property": ["r²SCAN DFPT Γ-point phonons, permittivity and Born charges with their ground state (28 atoms, 18 k-points, further k-points of its own for the field's response): 78 s on 16 vCPUs (AMD EPYC).", "r²SCAN single point with band energies, 6 runs (28 atoms, 18 k-points): from 6 s (bands at 6 k-points) to 69 s (bands at 392 k-points) on 16 vCPUs (AMD EPYC), summing to 2.2 min.", "Together these used 56 vCPU-minutes."]}}